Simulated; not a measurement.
{"fragment": "CH3C(CH)O", "formula": "C3H4O", "face": "RhAl(110)", "about": "Part of a network of reactions for the thermal atomic layer deposition of RhAl on itself. The slab was cut from the crystal at rev-vdW-DF2's lattice (a = 2.990 Å), and is 6.4 Å thick, with its lowest 50% of atoms held and Al and Rh outermost. In rev-vdW-DF2 it had the lowest surface energy of 8 endings of 5 low-index faces that aren't polar, each in its smallest cell, at chemical potentials midway between those of the film's equilibria with its two neighbouring solids. In rev-vdW-DF2's tests of this slab with Cl, CO and an adatom, a finer k-mesh than the energies' moved an energy of adsorption by up to 0.04 eV (2.3%), a wider cell (where the site was the same) by 0.009 eV (0.5%), and more held layers by 0.06 eV (3.7%), where the percentages are of those energies' mean size.", "method": "Plane-wave PAW DFT. rev-vdW-DF2 made the structures and vibrations, from starts that learned potentials proposed, and r²SCAN+rVV10, optB88-vdW and RPBE are single points on those structures. optB88-vdW is close kin to rev-vdW-DF2, so their agreement shows little, and RPBE has no dispersion, so it binds large fragments too weakly. A star marks what is adsorbed. Each fragment is alone in its cell on a clean face, where a film that grows is crowded and rough. Energies are electronic, with no zero-point energy unless they say so. The slab is Al32Rh32, with its lowest 32 atoms held, in a cell of 1.01 nm² by 25 Å, with a dipole correction. Its k-mesh is 2×2 shifted for structures and 3×3 for energies, which are extrapolated from a Gaussian smearing of 0.2 eV. Each energy had a search for lower electronic states. rev-vdW-DF2's also tested for a magnet, and the other methods have spin only where it found one. Free molecules and solids were relaxed in rev-vdW-DF2 too, in cells and meshes of their own, and each method has one cutoff for them and the slab. Atoms count as bonded within 1.22 times the sum of their covalent radii plus 0.1 Å, and hollows of different stacking aren't told apart. Wavenumbers are with the slab held still, so by the reduced mass the stretch of a bond to one of its atoms is too low, by up to about half where that atom is much the lighter.", "search": "The learned potential PET-MAD relaxed 112 starts, which were made by docking it at random sites. It then tried 64 changes to the lowest. Another learned potential relaxed 144 more starts. DFT relaxed 3 of the proposed structures.", "known_errors": ["Against 9 binding energies of H, O and small molecules on Ru, Rh and Ir, derived from measurements, the mean absolute error was 0.33 eV (29% of the mean size) in rev-vdW-DF2, 0.49 (43%) in r²SCAN+rVV10, 0.33 (29%) in optB88-vdW and 0.29 (25%) in RPBE. In rev-vdW-DF2, all of them were too strong. RPBE's error is mostly that of NH₃ and two alkanes, which it binds too weakly or not at all. In rev-vdW-DF2, 7 differences between them of over 0.2 eV (0.61 on average) were 25% off, and 100% had the right sign. So rev-vdW-DF2 missed our pass mark (0.2 eV and 25%, with differences under 50% off and 85% right in sign). Trends between faces are barely tested. No measured case had a halogen, a precursor or a large ligand, or was on Mo or a compound.", "A random 75 early fragments were searched again, about three times as hard and from another seed. In rev-vdW-DF2 that found a state over 0.1 eV lower (3% of a mean formation energy) in 6 of them, by at most 0.8 eV. The larger ones among them had had about 50 to 65 starts on PET-MAD, where later ones have 112."], "formation_energy_eV": {"reaction": "3 CH4(g) + H2O(g) → CH3C(CH)O* + 5 H2(g)", "rev-vdW-DF2": 2.54, "r²SCAN+rVV10": 2.76, "optB88-vdW": 2.44, "RPBE": 3.85, "range": "1.41 eV, 49% of their mean size (0.32 eV without RPBE)", "signs": "agree"}, "in_rev-vdW-DF2": {"bonded": "C to 1 Al and 1 Rh; O to 1 Al and 1 Rh", "bonds_to_the_slab_Å": {"C1–Rh(s)": [2.12], "C1–Al(s)": [2.18], "O8–Al(s)": [1.85], "O8–Rh(s)": [2.38]}, "own_bonds_Å": {"C1–H2": 1.1, "C1–C3": 1.38, "C3–C4": 1.5, "C4–H5": 1.1, "C4–H6": 1.1, "C4–H7": 1.1, "C3–O8": 1.35}, "bader_charge_e": -1.22, "bader_charges_e": {"C1": -0.56, "H2": 0.03, "C3": 0.5, "C4": 0.03, "H5": 0.02, "H6": 0.03, "H7": 0.03, "O8": -1.3}, "work_function_eV": {"clean": 5.05, "with_it": 4.49}, "d_band_centre_of_the_bonded_atoms_when_clean_eV": -1.61, "largest_move_of_a_slab_atom_Å": 0.11, "wavenumbers_cm-1": "71 129 144 178 239 268 321 524 553 634 816 883 989 1005 1079 1243 1348 1394 1416 1459 2938 2992 3021 3048", "poses_and_their_eV_above_it_on_the_structures_mesh": [["C to 1 Al and 1 Rh; O to 1 Al and 1 Rh", 0.0], ["C to 1 Al and 2 Rh; O to 1 Al", 0.06]], "structure_Å": "C1 0.00 0.00 1.60; H2 0.83 0.31 2.25; C3 -1.25 0.22 2.16; C4 -1.51 0.92 3.45; H5 -0.58 1.25 3.93; H6 -2.05 0.24 4.13; H7 -2.16 1.79 3.28; O8 -2.37 -0.18 1.51; Al(s) -0.42 1.37 -0.04; Rh(s) 0.50 -1.12 -0.13; Al(s) -2.14 -1.23 0.00; Rh(s) -3.14 1.32 -0.17"}, "run_times": ["a search for a fragment's poses with the learned potential PET-MAD (72 atoms): 352 s on 16 vCPUs (Intel Xeon).", "relaxations with a learned potential, and not DFT (72 atoms): 19 s on one shared H100.", "rev-vdW-DF2 relaxation of a slab, 4 runs (64 to 72 atoms): 21 to 182 s each on 16 vCPUs (AMD EPYC, Intel Xeon).", "rev-vdW-DF2 single point on a slab, with a search for lower electronic states, 4 runs (64 to 72 atoms): 12 to 272 s each on 16 vCPUs (AMD EPYC, Intel Xeon).", "r²SCAN+rVV10 single point on a slab, with a search for lower electronic states, 2 runs (64 to 72 atoms): 72 to 89 s each on 16 vCPUs (AMD EPYC).", "optB88-vdW single point on a slab, with a search for lower electronic states, 2 runs (64 to 72 atoms): 21 to 36 s each on 16 vCPUs (AMD EPYC).", "RPBE single point on a slab, with a search for lower electronic states, 2 runs (64 to 72 atoms): 18 to 43 s each on 16 vCPUs (AMD EPYC, Intel Xeon).", "rev-vdW-DF2 force constants of an adsorbate by finite differences in the DFT code, 2 runs (72 atoms): 470 to 504 s each on 16 vCPUs (AMD EPYC, Intel Xeon)."]}